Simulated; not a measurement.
{"formula": "La2Co5Ga4", "space_group": "Fmmm", "property": "magnetocrystalline anisotropy and orbital moments", "method": {"name": "r²SCAN with spin–orbit coupling, in the projected form, by second variation, summed by tetrahedra, without the spins' canting", "program": "dft", "known_error": "On 20 ferromagnetic metals in our tests, given their measured structures and orders, it had the measured easy direction for 16 and the anisotropy constant within a factor of two for 10, but another order can reverse its sign. r²SCAN has no unique form for spins that can tilt. On 60 random magnets with small cells, in the DFT code but with smearing, older PAW data and coarser k-meshes, the spin–orbit part in its multicollinear form, which we trust less, differed from the projected form's by a median of 21%, and had the other sign for 6."}, "notes": ["The anisotropy field is 2K/M, the magnetic hardness is √(K/μ₀M²), and the bound on the energy product is for a coercivity as large as that field.", "The anisotropy is for 0 K, and includes the dipolar energy. We haven't tested the orbital moments against measurements.", "The remaining notes are on the crystal's structure and ground state.", "r²SCAN puts the magnetic metals Cr, Fe and Co too low in energy beside many of their compounds, so one that has been made can seem unstable, most of all where that element is among its competing phases.", "r²SCAN can give a metal moments that are too large, or that the real one lacks, and can choose the wrong order."], "caution": "Some of these results are doubtful; see the notes after them.", "structure": {"cell": {"a": 5.493, "b": 9.692, "c": 14.199}, "sites": [["La", "8i", 0, 0, 0.3688], ["Co", "4a", 0, 0, 0], ["Co", "8e", 0.25, 0.25, 0], ["Co", "8f", 0.25, 0.25, 0.25], ["Ga", "16m", 0, 0.1583, 0.1283]], "relaxed_in": "r²SCAN", "starting_structure": "a guess, made by putting other elements into a known structure and scaling its cell"}, "values": {"anisotropy_constant_MJ_per_m3": 0.32, "anisotropy_energy_meV_per_magnetic_atom": 0.076, "easy_axis": "c", "hard_axis": "b", "direction_is_clear_of_the_k_point_error": true, "anisotropy_field_T": 3.6, "magnetic_hardness_parameter": 2.81, "bound_on_the_energy_product_kJ_per_m3": 10, "spin_magnetisation_T": 0.23, "orbital_moments_μB": {"spins along c": {"La": 0.0, "Co1": 0.067, "Co2": 0.07, "Co3": 0.068}, "spins along a": {"La": -0.019, "Co1": 0.056, "Co2": 0.075, "Co3": 0.067}}}, "ground_state": {"method": "r²SCAN", "program": "dft", "energy_above_hull_meV_per_atom": 187, "magnetic_order": "ferrimagnetic"}, "notes_on_the_results": {"notes": ["In the calculated order, spins are parallel out to 2.75 Å, and opposed in all of the Co1–Co2 pairs at 2.79 Å and in none of the Co2–Co3 pairs at 3.55 Å. An element's sites are numbered as they come in the structure. The real crystal's pattern can be another.", "Spin–orbit coupling is added to the collinear state by second variation. In r²SCAN the spin moments within atomic spheres are La −0.07, Co1 −1.18, Co2 1.50, Co3 1.35 μB.", "The easiest direction is c. Spins along a cost 0.076 meV per magnetic atom more, and along b, the hardest, 0.087. The barrier between the first two is K = 0.321 MJ/m³, to within about 0.050 from the k-points and how they are summed.", "In meV per magnetic atom, the energy along a less that along c is made of +0.057 from spin–orbit coupling in second variation with smearing, +0.024 from removing the smearing and −0.005 from the dipolar fields between the atoms (without a sample's shape). Half the change in each element's spin–orbit energy is La +0.167, Co −0.128, Ga +0.010. That splits what two elements cause together equally between them, and would add up to the first part if second order were exact.", "Orbital moments are means over a site's atoms, projected on orthogonalised (Löwdin) atomic orbitals, in second variation, and positive where parallel to the atom's spin.", "The elements' parts nearly cancel, so second variation may be far off a self-consistent result.", "The dipolar part is summed over the spin density of the run without spin–orbit coupling. It leaves out each atom's field on itself, taking an atom to be all the points that lie nearest to it. With touching spheres as the atoms, it would be −0.003 meV per magnetic atom, in place of −0.005.", "In its projected form, r²SCAN sees the spin density only along the direction that is being tested, so a tilt of the spins away from that direction has no exchange field. Symmetry lets the spins cant when they lie along some of these directions. The projected form leaves out the energy of that canting, which can exceed the whole anisotropy, and reverse its sign.", "The finest k-mesh has 2,744 points. The directions' energies are summed on it by tetrahedra, which have no smearing but converge more slowly with the k-mesh. The density, the spin and orbital moments and the elements' shares have a Gaussian smearing of 0.1 eV. The PAW data and the cutoff, of 561 eV, are the defaults of the DFT code."]}, "run_times": {"this_property": ["r²SCAN single point (11 atoms, 7×7×7 k-mesh, spin-polarised): 77 s on 8 vCPUs (Intel Xeon).", "NumPy and SciPy, dipolar sum over the spin density: 12 s on 8 vCPUs (Intel Xeon).", "r²SCAN single point with force-theorem magnetic anisotropy, continued from the converged state (11 atoms, 7×7×7 k-mesh, 14×14×14 k-mesh for the non-self-consistent bands, spin-polarised): 12 min on 8 vCPUs (Intel Xeon).", "Together these used 1.8 vCPU-hours."]}}